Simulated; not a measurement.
{"series": "A molecule breaks one of a surface atom's bonds (the etchant: CHF₃; the proton's relay: none; the surface: α-quartz SiO₂(0001) with 9.7 geminal silanols per nm²; the site: 1; the atom's end groups at first: F₂; the kind of bond: one to the solid; the earlier steps' gas: HF)", "what_changes": "the number of earlier steps on that atom", "about": "These values are gathered from the members' own records, and the series may have further members that aren't given here. A pair of members is compared in the methods that have both. The methods disagree on it if two put it in opposite orders, each by more than any stated margin, and it's otherwise too close to tell if one is within that margin. Signs are counted likewise. A percentage is null where the mean size is within the margin. Agreement between methods doesn't show that they're right.", "quantities": [{"quantity": "the reaction energy, in eV", "methods_and_checks": [{"for": ["0, (*O)₂SiF₂, bond to *O (a back bond)"], "about": "Plane-wave PAW DFT on slabs in VASP 6.6.1, with no zero-point terms. A learned potential proposed the structures, r²SCAN+rVV10 converged them, and any other method is a single point on those. Where 17 saddles from the same search were set against experiments, mostly for small molecules on silicon and metals, r²SCAN+rVV10's energy from the gas was off by 0.38 eV on average (70% of their mean size), and too low in 16. Against seven measured activation energies of eliminations from silanes, halodisilanes and germanes in the gas, r²SCAN+rVV10 with zero-point terms was off by 0.18 eV on average (8%), and missed our mark on the changes between like reactions (0.28 eV off, or about 100% of their mean size). On those molecules ωB97M-V (7%) and CCSD(T) (5%) met our marks. The highest step of one atom's removal didn't predict the measured activation energies of eight whole etches of Si and SiO₂, and missed our mark. Three of those, all by halogens or their atoms, had a stage for which no path to a stable product was found, and the other five were off by 0.8 eV on average (about 80%). These checks, and any counts of repeated searches, are from calculations in our DFT code, another code. The quickest 26 of 28 steps that were searched afresh in both codes had the same sort of outcome, though in one a search found only a part of the path. Their r²SCAN+rVV10 barriers and other energies differed by a mean 0.018 eV (under 2%), and by at most 0.05 eV but for two reaction energies (0.13 and 0.28 eV), whose searches probably found different products. The other 2 weren't compared. RPBE has no dispersion term, so can put a state that dispersion binds, as it does a large adsorbed molecule, far too high. The methods' agreement is therefore also counted without it. A value “on a cluster” is a hybrid's on the slab, corrected to the named method on a cluster that is cut from it, and so isn't independent of that hybrid's."}, {"for": ["1, (*O)SiF₃, bond to *O (a back bond)"], "about": "Plane-wave PAW DFT on slabs in VASP 6.6.1, with no zero-point terms. A learned potential proposed the structures, r²SCAN+rVV10 converged them, and any other method is a single point on those. Where 17 saddles from the same search were set against experiments, mostly for small molecules on silicon and metals, r²SCAN+rVV10's energy from the gas was off by 0.38 eV on average (70% of their mean size), and too low in 16. Against seven measured activation energies of eliminations from silanes, halodisilanes and germanes in the gas, r²SCAN+rVV10 with zero-point terms was off by 0.18 eV on average (8%), and missed our mark on the changes between like reactions (0.28 eV off, or about 100% of their mean size). On those molecules ωB97M-V (7%) and CCSD(T) (5%) met our marks. The highest step of one atom's removal didn't predict the measured activation energies of eight whole etches of Si and SiO₂, and missed our mark. Three of those, all by halogens or their atoms, had a stage for which no path to a stable product was found, and the other five were off by 0.8 eV on average (about 80%). These checks, and any counts of repeated searches, are from calculations in our DFT code, another code. The quickest 26 of 28 steps that were searched afresh in both codes had the same sort of outcome, though in one a search found only a part of the path. Their r²SCAN+rVV10 barriers and other energies differed by a mean 0.018 eV (under 2%), and by at most 0.05 eV but for two reaction energies (0.13 and 0.28 eV), whose searches probably found different products. The other 2 weren't compared. RPBE has no dispersion term, so can put a state that dispersion binds, as it does a large adsorbed molecule, far too high. The methods' agreement is therefore also counted without it."}], "members": [{"member": "0, (*O)₂SiF₂, bond to *O (a back bond)", "note": "It's to the lowest product found, which is at another bond or site than the path. The path's own is +1.30 eV in r²SCAN+rVV10.", "r²SCAN+rVV10": 0.67, "HSE06-D3(BJ)": 1.06, "rev-vdW-DF2": 0.96, "RPBE": 2.12}, {"member": "1, (*O)SiF₃, bond to *O (a back bond)", "r²SCAN+rVV10": 0.05, "HSE06-D3(BJ)": 0.15, "rev-vdW-DF2": -0.01, "RPBE": -0.29}], "agreement": {"margin": 0.03, "all methods but RPBE": {"on_each_member's_sign": {"agree": 1, "disagree": 0, "too_close_to_tell": 1}, "on_each_pair's_order": {"agree": 1, "disagree": 0}}, "all methods": {"on_each_member's_sign": {"agree": 1, "disagree": 1}, "on_each_pair's_order": {"agree": 1, "disagree": 0}}, "HSE06-D3(BJ) against r²SCAN+rVV10": {"on_each_member's_sign": {"agree": 2, "disagree": 0}, "on_each_pair's_order": {"agree": 1, "disagree": 0}, "mean_difference": 0.245, "mean_absolute_difference_as_percent_of_the_mean_size": 68.1, "mean_absolute_difference_in_changes_between_members_as_percent_of_their_mean_size": 46.8}, "rev-vdW-DF2 against r²SCAN+rVV10": {"on_each_member's_sign": {"agree": 1, "disagree": 0, "too_close_to_tell": 1}, "on_each_pair's_order": {"agree": 1, "disagree": 0}, "mean_difference": 0.115, "mean_absolute_difference_as_percent_of_the_mean_size": 48.6, "mean_absolute_difference_in_changes_between_members_as_percent_of_their_mean_size": 56.5}, "RPBE against r²SCAN+rVV10": {"on_each_member's_sign": {"agree": 1, "disagree": 1}, "on_each_pair's_order": {"agree": 1, "disagree": 0}, "mean_difference": 0.555, "mean_absolute_difference_as_percent_of_the_mean_size": 248.6, "mean_absolute_difference_in_changes_between_members_as_percent_of_their_mean_size": 288.7}}}]}